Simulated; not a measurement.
{"formula": "FeRu3", "space_group": "Pmm2", "property": "electric field gradients and quadrupole couplings", "method": {"name": "r²SCAN", "program": "dft", "known_error": "In our tests on 74 crystals, none a known magnet or with a U, 83 quadrupole couplings lay typically 10% from the measured ones, but small ones can be far off, and in four salts with nearly degenerate d orbitals Fe's Mössbauer splittings were mostly 1.6 to 3 times too large."}, "notes": ["The gradients are for atoms at rest. Vzz is the tensor's principal value of largest size. A coupling is the size of eQVzz/h, for the isotope's tabulated quadrupole moment Q (Stone, IAEA, INDC(NDS)-0833, 2021). A site's number counts its element's sites in the structure's order.", "The gradients are those of the magnetic state, whose order, uneven filling of the orbitals or slight distortion can give a site a gradient or an asymmetry that the structure's symmetry forbids. Where it makes a site's atoms differ, the largest is given. An NQR line leaves out the hyperfine field of that order, which would split it.", "The remaining notes are on the crystal's structure and ground state.", "r²SCAN puts the magnetic metals Cr, Fe and Co too low in energy beside many of their compounds, so one that has been made can seem unstable, most of all where that element is among its competing phases.", "r²SCAN can give a metal moments that are too large, or that the real one lacks, and can choose the wrong order."], "caution": "Some of these results are doubtful; see the notes after them.", "values": {"sites": {"Fe": {"Vzz_1e21_V_per_m2": 3.04, "asymmetry": 0.28}, "Ru1": {"Vzz_1e21_V_per_m2": -0.13, "asymmetry": 0.51, "Vzz_axis": "along b", "isotope": "101Ru", "quadrupole_coupling_size_MHz": 1.49, "highest_NQR_line_MHz": 0.428}, "Ru2": {"Vzz_1e21_V_per_m2": -0.88, "asymmetry": 0.85, "Vzz_axis": "along b", "isotope": "101Ru", "quadrupole_coupling_size_MHz": 9.75, "highest_NQR_line_MHz": 2.64}, "Ru3": {"Vzz_1e21_V_per_m2": -0.75, "asymmetry": 0.54, "Vzz_axis": "along a (towards a neighbouring Ru)", "isotope": "101Ru", "quadrupole_coupling_size_MHz": 8.35, "highest_NQR_line_MHz": 2.38}}}, "structure": {"cell": {"a": 2.709, "b": 4.218, "c": 4.599}, "sites": [["Fe", "1a", 0, 0, 0], ["Ru", "1b", 0, 0.5, 0.3378], ["Ru", "1c", 0.5, 0, 0.507], ["Ru", "1d", 0.5, 0.5, 0.8481]], "relaxed_in": "r²SCAN", "starting_structure": "a calculated one from the Alexandria database"}, "ground_state": {"method": "r²SCAN", "program": "dft", "energy_above_hull_meV_per_atom": 78, "magnetic_order": "antiferromagnetic"}, "notes_on_the_results": {"notes": ["At Ru1, a coarser mesh of k-points changes the gradient by 19%.", "By Löwdin's projections, Ru1's d orbitals hold 7.23 electrons, and dxy + dx²−y² − (dxz + dyz)/2 − dz² is −0.01, with z along the axis of Vzz; Ru2's d orbitals hold 7.26 electrons, and dxy + dx²−y² − (dxz + dyz)/2 − dz² is +0.12, with z along the axis of Vzz; Ru3's d orbitals hold 7.29 electrons, and dxy + dx²−y² − (dxz + dyz)/2 − dz² is 0.00, with z along the axis of Vzz. These counts move charge from anions to cations, so they compare only between sites with like neighbours, and to about 0.03 electron. A positive imbalance makes Vzz more positive, but uneven p orbitals, which aren't counted, often outweigh it.", "At Fe, a coarser mesh of k-points may change the gradient by up to a quarter, or by 0.04 × 10²¹ V/m² where it is small.", "Where the asymmetry is near 1, Vzz's sign and axis say little."]}, "run_times": {"this_property": ["r²SCAN single point with electric field gradients, 2 runs (8 atoms, spin-polarised): 56 s (1,760 k-points) and 80 s (3,640 k-points) on 16 vCPUs (Intel Xeon).", "r²SCAN single point (8 atoms, 864 k-points, spin-polarised): 47 s on 16 vCPUs (Intel Xeon).", "Together these used 49 vCPU-minutes."]}}